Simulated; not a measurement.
{"material": "amorphous SiO₂/largely crystalline HfO₂ with an oxide layer of 50% Be and 50% Ti", "family": "dipole layers between amorphous silica and largely crystalline hafnia", "design": {"dopant": "Ti", "codopant": "Be", "share": 50}, "added_cations_1e14_per_cm2": {"Be": 3.63, "Ti": 3.63}, "method": "Learned potentials made this structure. NEP89 quenched the two films, and PET-MAD relaxed them, and then, with every mass set to 25 u, melted the middle of the stack at 5000 K, held it at 3200 K for 4.5 ps, cooled it to 1400 K in 9 ps and then to 100 K, and relaxed it. r²SCAN at 500 eV (PAW, Γ point, dipole correction) then relaxed it for up to 12 steps, towards 0.12 eV/Å. Atoms tagged 0 stayed where the potentials put them, and those tagged 2 moved as one body. The undoped stacks' and crystalline oxides' values were calculated beforehand in the DFT code, with the same PAW files. A threshold shift is the vacuum step of a blank, which is the same stack with a layer of HfO₂, less this stack's.", "check_against_measurements": "This method missed its check: for six elements, differences between mean shifts were 0.32 V off, where 0.25 was allowed and predicting no change gives 0.44. That supports a large change's direction, and not its size. The other quantities are unchecked. No measured shift was compared for Be. Measured with Ti alone, in other stacks: about +0.25 V for 1 nm of its oxide (Maeng et al., Applied Physics Letters 96, 082905, 2010).", "limits": "There is no silicon channel, gate metal or fixed charge, and the layer was put at the interface by hand. The potentials have no explicit long-range electrostatics. PET-MAD's energies favour large dipoles more than r²SCAN's do, so it probably exaggerates differences between layers. The slab's free faces can set its gap. The melt's height is fixed by an assumed volume for each oxide, which the added thickness mostly repeats.", "note": "This is one small glass. Its step scatters from glass to glass by 0.6 to 1.2 V, depending on the layer, so only the mean of many is a prediction. A state's shares are as the DFT code divides it among the atoms, and another division would give other shares.", "zero_of_the_shifts": "The blank only adds HfO₂ to HfO₂, which should shift nothing, yet its vacuum step lies 0.26 ± 0.05 V from that of the stack with no layer, for an unknown cause. So the zero of these shifts is unsure by about that much, and those from the blank were mostly more negative than the measured ones.", "threshold_shift_of_all_cells_V": {"mean": 0.081, "standard_error": 0.068, "cells": 128, "mean_from_the_stack_with_no_layer": 0.345}, "r2SCAN": {"vacuum_step_hafnia_less_silica_eV": -0.816, "slab_gap_eV": 3.207, "highest_filled_state_shares": {"O": 0.95, "Si": 0.0, "Hf": 0.04, "Ti": 0.0, "Be": 0.0}, "lowest_empty_state_shares": {"O": 0.18, "Si": 0.0, "Hf": 0.02, "Ti": 0.8, "Be": 0.0}, "threshold_shift_V": -0.807, "largest_force_left_eV_per_angstrom": 0.095, "dopants": {"Be": {"effective_coordination_number": 3.01, "oxygen_bond_angstrom": 1.555, "share_of_its_oxygens_on_Si": 0.64, "share_of_its_oxygens_on_Hf": 0.27}, "Ti": {"effective_coordination_number": 4.99, "oxygen_bond_angstrom": 1.915, "share_of_its_oxygens_on_Si": 0.19, "share_of_its_oxygens_on_Hf": 0.62}}, "Si_O_Si_bridges": 43, "oxygens_on_one_Si": 10, "O_O_bonds": 0}, "structure_from_the_learned_potentials": {"cell_angstrom": [10.5, 10.5, 28.0], "elements": "O Si O Si O O O Si Si Si Si O O O O O O O Si O O O O O O O O Si Si O O O Si Si Si Si O O O O O Si O Si Si O O Si O O O Si Si Si O O Si O O O O O O O O O O Si Si O O Si O O O O Hf O Hf O Hf O O O O O O O Hf O O O O Hf O Hf Hf Hf Hf Hf O O O O O O O O Hf Hf O O O O O O O O Hf Hf O O Hf O Hf O O Hf O Hf O Hf O O Hf O Hf O Hf Hf O Hf O O Ti Be O O O O Be O O Be Be Ti O Ti O O O Ti O O", "tags": "11100011011101111000110011011101001011001111000111100000000100000100000112211211111112122112122122112222121111211122211212222222211211212212112211111111111111111111", "positions_angstrom": [[8.275, 2.584, 12.54], [7.891, 3.732, 13.663], [4.878, 3.298, 12.218], [8.991, 2.382, 6.325], [5.299, 9.043, 7.224], [9.316, 6.219, 5.239], [2.148, 0.969, 13.077], [9.355, 2.274, 11.388], [4.609, 7.704, 7.807], [1.153, 4.475, 11.136], [5.066, 2.077, 11.136], [1.823, 0.148, 10.463], [9.418, 9.768, 7.586], [10.284, 3.611, 11.141], [7.357, 5.272, 9.948], [1.858, 7.401, 13.756], [4.267, 5.228, 9.585], [3.86, 3.095, 8.112], [1.38, 1.75, 6.684], [6.755, 5.609, 5.231], [9.169, 4.124, 14.531], [4.598, 7.76, 9.41], [10.026, 8.776, 5.238], [5.055, 3.831, 5.972], [5.307, 4.38, 17.117], [6.162, 2.348, 9.931], [8.08, 2.36, 7.679], [4.491, 6.576, 10.522], [10.017, 6.904, 10.701], [0.8, 9.322, 12.525], [10.437, 7.407, 7.436], [8.622, 6.966, 11.565], [5.292, 5.45, 5.905], [2.692, 6.386, 6.256], [2.742, 0.996, 9.429], [8.342, 5.941, 8.864], [5.862, 6.654, 11.421], [9.818, 5.785, 9.535], [0.071, 2.704, 6.597], [8.96, 0.892, 5.62], [1.892, 4.27, 9.705], [0.874, 8.628, 14.017], [0.774, 6.157, 11.486], [1.185, 0.275, 11.956], [9.948, 10.167, 6.088], [8.339, 5.241, 7.424], [8.464, 3.611, 5.406], [7.37, 1.675, 9.019], [8.623, 1.659, 10.061], [10.328, 1.117, 11.893], [5.488, 0.785, 12.072], [4.161, 2.634, 6.59], [5.199, 0.071, 7.739], [8.218, 5.172, 5.805], [0.951, 0.298, 6.085], [2.693, 2.35, 5.918], [10.4, 7.28, 5.806], [2.547, 5.174, 7.349], [3.906, 0.121, 8.717], [10.309, 8.331, 9.925], [8.208, 7.57, 8.705], [5.4, 6.366, 7.272], [3.919, 6.022, 5.222], [6.625, 0.3, 8.446], [1.715, 1.569, 8.247], [3.58, 1.967, 10.449], [4.995, 1.237, 6.613], [9.597, 8.398, 8.436], [3.162, 4.442, 8.677], [3.12, 7.67, 7.15], [1.366, 6.71, 5.404], [7.303, 5.937, 11.455], [2.629, 4.488, 16.926], [1.814, 9.669, 22.774], [1.815, 6.171, 22.779], [0.228, 8.023, 17.189], [3.99, 4.428, 18.639], [1.812, 2.668, 22.775], [6.638, 9.804, 17.475], [0.123, 6.126, 18.989], [3.964, 0.888, 18.605], [2.645, 7.948, 17.072], [2.83, 2.627, 18.713], [2.846, 6.151, 18.816], [2.768, 9.674, 18.803], [4.219, 4.421, 20.765], [5.344, 6.124, 19.068], [9.469, 4.426, 20.764], [2.965, 7.92, 22.35], [5.312, 9.712, 19.104], [0.145, 9.652, 19.086], [9.472, 7.919, 20.765], [3.951, 4.343, 14.194], [2.961, 0.919, 22.347], [6.74, 0.922, 20.961], [1.419, 6.326, 17.346], [0.379, 9.669, 21.245], [5.63, 6.17, 21.249], [4.049, 7.901, 18.611], [9.274, 8.028, 18.618], [9.466, 0.925, 20.762], [1.494, 4.421, 20.96], [9.505, 9.673, 22.713], [9.503, 2.673, 22.715], [8.109, 6.33, 18.547], [9.507, 6.171, 22.721], [5.363, 0.935, 17.16], [7.858, 0.994, 17.118], [7.98, 8.207, 14.936], [9.185, 4.411, 18.63], [6.744, 4.422, 20.959], [1.75, 2.623, 15.283], [0.103, 2.66, 19.098], [7.115, 6.533, 15.352], [4.215, 0.92, 20.765], [7.066, 6.17, 22.778], [4.256, 9.672, 22.723], [9.834, 8.215, 14.35], [6.661, 2.667, 17.461], [8.211, 0.921, 22.347], [1.408, 9.725, 15.162], [4.256, 6.168, 22.718], [8.215, 7.92, 22.349], [1.499, 7.92, 20.959], [2.962, 4.418, 22.349], [7.063, 2.673, 22.776], [6.746, 7.919, 20.961], [5.626, 2.672, 21.249], [7.065, 9.669, 22.775], [9.23, 0.922, 18.667], [0.203, 0.786, 17.247], [5.627, 9.67, 21.25], [7.798, 4.329, 17.123], [8.036, 9.702, 18.991], [0.376, 2.671, 21.246], [10.425, 4.096, 17.041], [8.213, 4.421, 22.348], [1.49, 0.92, 20.958], [1.317, 2.476, 17.367], [0.378, 6.172, 21.249], [5.358, 2.676, 19.092], [6.571, 6.024, 17.207], [4.221, 7.926, 20.768], [4.253, 2.67, 22.717], [5.41, 0.311, 13.875], [5.129, 3.176, 14.051], [2.118, 4.194, 12.396], [6.742, 9.79, 14.773], [5.572, 7.966, 17.246], [3.971, 9.855, 14.266], [10.149, 4.563, 15.534], [6.621, 3.189, 14.525], [8.204, 8.556, 16.83], [3.614, 4.068, 12.668], [2.096, 6.852, 12.388], [1.432, 9.604, 17.442], [7.412, 4.987, 12.717], [2.746, 0.651, 14.767], [2.655, 0.735, 16.866], [8.063, 2.675, 18.97], [4.471, 1.745, 14.546], [2.351, 4.302, 15.084], [0.944, 5.502, 15.351], [3.309, 6.714, 11.551]]}, "structure_after_r2SCAN": {"cell_angstrom": [10.5, 10.5, 28.0], "elements": "O Si O Si O O O Si Si Si Si O O O O O O O Si O O O O O O O O Si Si O O O Si Si Si Si O O O O O Si O Si Si O O Si O O O Si Si Si O O Si O O O O O O O O O O Si Si O O Si O O O O Hf O Hf O Hf O O O O O O O Hf O O O O Hf O Hf Hf Hf Hf Hf O O O O O O O O Hf Hf O O O O O O O O Hf Hf O O Hf O Hf O O Hf O Hf O Hf O O Hf O Hf O Hf Hf O Hf O O Ti Be O O O O Be O O Be Be Ti O Ti O O O Ti O O", "tags": "11100011011101111000110011011101001011001111000111100000000100000100000112211211111112122112122122112222121111211122211212222222211211212212112211111111111111111111", "positions_angstrom": [[8.222, 2.367, 12.426], [7.874, 3.561, 13.49], [4.942, 3.273, 12.08], [8.991, 2.382, 6.325], [5.299, 9.043, 7.224], [9.316, 6.219, 5.239], [2.116, 0.933, 12.799], [9.369, 2.09, 11.337], [4.609, 7.704, 7.807], [1.139, 4.4, 11.13], [5.072, 2.05, 11.008], [1.777, 0.064, 10.296], [9.418, 9.768, 7.586], [10.358, 3.409, 11.163], [7.294, 5.286, 9.882], [1.98, 7.324, 13.72], [4.288, 5.214, 9.56], [3.86, 3.095, 8.112], [1.38, 1.75, 6.684], [6.755, 5.609, 5.231], [9.208, 3.994, 14.199], [4.619, 7.762, 9.407], [10.026, 8.776, 5.238], [5.055, 3.831, 5.972], [5.351, 4.352, 16.632], [6.16, 2.389, 9.825], [8.08, 2.36, 7.679], [4.486, 6.563, 10.491], [9.983, 6.856, 10.74], [0.987, 9.11, 12.299], [10.437, 7.407, 7.436], [8.564, 6.889, 11.598], [5.292, 5.45, 5.905], [2.692, 6.386, 6.256], [2.732, 0.982, 9.392], [8.342, 5.941, 8.864], [5.823, 6.614, 11.436], [9.783, 5.731, 9.577], [0.071, 2.704, 6.597], [8.96, 0.892, 5.62], [1.888, 4.266, 9.701], [0.948, 8.53, 13.845], [0.726, 6.068, 11.517], [1.166, 0.12, 11.786], [9.948, 10.167, 6.088], [8.339, 5.241, 7.424], [8.464, 3.611, 5.406], [7.372, 1.666, 8.982], [8.638, 1.579, 9.982], [10.222, 0.825, 11.805], [5.513, 0.72, 11.849], [4.161, 2.634, 6.59], [5.199, 0.071, 7.739], [8.218, 5.172, 5.805], [0.951, 0.298, 6.085], [2.693, 2.35, 5.918], [10.4, 7.28, 5.806], [2.547, 5.174, 7.349], [3.906, 0.121, 8.717], [10.28, 8.272, 9.942], [8.208, 7.57, 8.705], [5.4, 6.366, 7.272], [3.919, 6.022, 5.222], [6.625, 0.3, 8.446], [1.715, 1.569, 8.247], [3.546, 1.966, 10.407], [4.995, 1.237, 6.613], [9.597, 8.398, 8.436], [3.162, 4.442, 8.677], [3.12, 7.67, 7.15], [1.366, 6.71, 5.404], [7.243, 5.859, 11.412], [2.627, 4.403, 16.508], [1.871, 9.604, 22.283], [1.872, 6.107, 22.287], [0.282, 7.958, 16.723], [4.052, 4.365, 18.158], [1.869, 2.604, 22.284], [6.702, 9.736, 16.946], [0.178, 6.063, 18.512], [4.067, 0.849, 18.136], [2.69, 7.899, 16.639], [2.901, 2.579, 18.31], [2.916, 6.094, 18.353], [2.842, 9.637, 18.351], [4.276, 4.357, 20.274], [5.41, 6.072, 18.585], [9.526, 4.362, 20.273], [3.022, 7.855, 21.859], [5.388, 9.66, 18.6], [0.207, 9.576, 18.61], [9.529, 7.854, 20.274], [4.052, 4.347, 14.012], [3.018, 0.855, 21.856], [6.797, 0.857, 20.47], [1.485, 6.269, 16.91], [0.436, 9.605, 20.754], [5.687, 6.106, 20.758], [4.11, 7.856, 18.13], [9.319, 7.955, 18.137], [9.522, 0.861, 20.271], [1.551, 4.357, 20.469], [9.562, 9.609, 22.222], [9.56, 2.609, 22.224], [8.155, 6.267, 18.11], [9.564, 6.106, 22.229], [5.426, 0.864, 16.64], [7.93, 0.924, 16.599], [7.995, 8.098, 14.461], [9.202, 4.358, 18.177], [6.801, 4.358, 20.468], [1.751, 2.553, 14.872], [0.153, 2.594, 18.656], [7.134, 6.434, 14.839], [4.272, 0.856, 20.274], [7.123, 6.106, 22.287], [4.313, 9.607, 22.231], [9.892, 8.121, 14.017], [6.729, 2.615, 16.89], [8.268, 0.857, 21.855], [1.422, 9.707, 14.896], [4.313, 6.104, 22.227], [8.272, 7.856, 21.858], [1.556, 7.856, 20.468], [3.018, 4.354, 21.858], [7.12, 2.608, 22.285], [6.803, 7.855, 20.47], [5.683, 2.608, 20.757], [7.122, 9.605, 22.284], [9.267, 0.867, 18.172], [0.272, 0.746, 16.813], [5.684, 9.605, 20.758], [7.848, 4.309, 16.647], [8.105, 9.635, 18.468], [0.433, 2.607, 20.754], [10.455, 3.996, 16.636], [8.27, 4.357, 21.857], [1.547, 0.856, 20.467], [1.38, 2.448, 16.991], [0.435, 6.107, 20.758], [5.431, 2.607, 18.57], [6.618, 5.984, 16.748], [4.278, 7.862, 20.276], [4.31, 2.606, 22.226], [5.408, 0.244, 13.646], [5.138, 3.13, 13.876], [2.174, 4.17, 12.363], [6.745, 9.705, 14.496], [5.606, 7.903, 16.751], [3.966, 9.812, 13.977], [10.173, 4.479, 15.184], [6.64, 3.028, 14.431], [8.229, 8.386, 16.353], [3.721, 4.099, 12.512], [2.086, 6.805, 12.328], [1.466, 9.544, 17.038], [7.322, 4.756, 12.527], [2.754, 0.665, 14.485], [2.721, 0.744, 16.466], [8.116, 2.608, 18.437], [4.438, 1.71, 14.249], [2.318, 4.232, 14.641], [0.912, 5.409, 14.935], [3.254, 6.671, 11.448]]}, "run_times": ["melt and quench of 2 cells with the learned potential PET-MAD, 64 runs (164 atoms): 2,217 to 6,527 s each on 4 vCPUs (AMD EPYC, Intel Xeon).", "r²SCAN relaxation, 128 runs (164 atoms): 104 to 839 s each on 16 vCPUs (AMD EPYC, Intel Xeon).", "HSE06 single point, 4 runs (164 atoms): 380 to 562 s each on 16 vCPUs (AMD EPYC)."]}